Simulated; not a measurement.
{"formula": "La3NiAg", "space_group": "C2/m", "property": "Bader charges", "method": {"name": "r²SCAN, with Bader's analysis of the density", "program": "our DFT code", "known_error": "In our tests on over 100 crystals, our DFT code's and VASP's mean charges of an element differed by 0.01 e in the median, and by about 0.3 e at most, in perchlorates, where our DFT code's match a calculation with all the electrons."}, "notes": ["Sites are numbered by element in the order of the structure's list, and are given only where an element's atoms differ by 0.05 e or more.", "A Bader charge is not an oxidation state: in a salt it's usually smaller, and in an alloy it also counts how the atoms share the space.", "Our own script averages the atoms' charges, and gives any maximum of the density on a bond between two like atoms of a non-metal or metalloid to those atoms.", "Electrons between the atoms, as in an electride, count as an atom's unless the density has a maximum there.", "The remaining notes are on the crystal's structure and ground state.", "r²SCAN can give a metal moments that are too large, or that the real one lacks, and can choose the wrong order."], "structure": {"cell": {"a": 16.497, "b": 4.003, "c": 8.704, "beta": 95.84}, "sites": [["La", "4i", 0.0566, 0, 0.3054], ["La", "4i", 0.2427, 0, 0.6964], ["La", "4i", 0.3909, 0, 0.039], ["Ni", "4i", 0.216, 0, 0.0657], ["Ag", "4i", 0.4118, 0, 0.4186]], "relaxed_in": "r²SCAN", "starting_structure": "a calculated one from the Alexandria database"}, "values": {"mean_charges_e": {"La": 0.87, "Ni": -1.21, "Ag": -1.35}, "charges_of_unlike_sites_e": {"La1": 0.87, "La2": 1.05, "La3": 0.69}, "mean_basin_volumes_Å3": {"La": 29.6, "Ni": 21.2, "Ag": 32.5}, "electrons_outside_the_atoms_per_formula_unit": 0.04}, "ground_state": {"method": "r²SCAN", "program": "our DFT code", "energy_above_hull_meV_per_atom": 14, "magnetic_order": "ferromagnetic"}, "notes_on_the_results": {"notes": ["The density has maxima away from the nuclei, whose 0.04 electrons per formula unit belong to no atom."]}, "run_times": {"this_property": ["Our DFT code, r²SCAN single point with Bader charges (10 atoms, 360 k-points, spin-polarised): 77 s on 16 vCPUs (AMD EPYC)."]}}